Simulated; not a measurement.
{"formula": "Zn3SeS2", "space_group": "Cc", "property": "Seebeck coefficient against doping and temperature", "of": {"carriers": "electrons"}, "method": {"name": "Boltzmann equation at a constant relaxation time, on HSE06's bands with spin–orbit coupling, as our own script fitted them to its levels and r²SCAN's", "program": "The DFT code and BoltzTraP2 26.3.1"}, "notes": ["BoltzTraP2 interpolated the bands from 340 k-points that symmetry leaves distinct, and misses further points near the edges by about 1 meV.", "Each mass is that of one parabolic band with as many electrons and the same conductivity or Seebeck coefficient.", "The values without an axis are for grains of all orientations side by side. In so low a symmetry the axes are the conductivity's principal ones, which are found anew at each doping and temperature.", "While one sign of carrier conducts, the coefficient depends on how the relaxation time changes with energy, and not on its length. The second set of values has scattering in proportion to the density of states, which in doped crystals missed measurements by more, nearly always falling short, and sometimes had the wrong sign.", "The highest power factor is sought among the dopings of 10¹⁷ to 10²¹ per cm³ that give the coefficient the carriers' own sign, and leave the Fermi level within 0.5 eV of the gap.", "Doping only moves the Fermi level in the static crystal's bands, which is crude at 10²¹ per cm³. Phonon drag and polarons are left out, and whether the crystal can be so doped or so heated isn't calculated.", "The remaining notes are on the crystal's structure and ground state.", "The gap in r²SCAN is typically 20 to 30% too narrow, by our tests."], "caution": "Some of these results are doubtful; see the notes after them.", "values": {"net_doping_per_cm3": [1e+18, 1e+19, 1e+20, 1e+21], "seebeck_coefficient_microvolt_per_K": {"300 K": [-274, -107, -27, null], "600 K": [-364, -178, -54, null], "900 K": [-418, -227, -80, null]}, "seebeck_coefficient_with_scattering_by_density_of_states_microvolt_per_K": {"300 K": [-225, -73, -11, null], "600 K": [-312, -132, -23, null], "900 K": [-363, -175, -38, null]}, "seebeck_coefficient_by_axis_microvolt_per_K": {"best conducting": {"300 K": [-273, -106, -27, null], "600 K": [-363, -178, -55, null], "900 K": [-418, -227, -80, null]}, "second": {"300 K": [-274, -107, -27, null], "600 K": [-364, -178, -55, null], "900 K": [-418, -227, -80, null]}, "third": {"300 K": [-274, -108, -27, null], "600 K": [-364, -179, -54, null], "900 K": [-419, -228, -80, null]}}, "conductivity_over_relaxation_time_1e18_per_ohm_m_s": {"300 K": [0.15, 1.5, 12, null], "600 K": [0.14, 1.4, 12, null], "900 K": [0.14, 1.3, 11, null]}, "conductivity_over_relaxation_time_by_axis_1e18_per_ohm_m_s": {"best conducting": {"300 K": [0.15, 1.5, 12, null], "600 K": [0.15, 1.4, 12, null], "900 K": [0.14, 1.4, 11, null]}, "second": {"300 K": [0.15, 1.5, 12, null], "600 K": [0.14, 1.4, 12, null], "900 K": [0.14, 1.3, 11, null]}, "third": {"300 K": [0.15, 1.5, 12, null], "600 K": [0.14, 1.4, 12, null], "900 K": [0.14, 1.3, 11, null]}}, "fermi_level_above_the_conduction_band_bottom_eV": {"300 K": [-0.01, 0.09, 0.38, null], "600 K": [-0.09, 0.06, 0.37, null], "900 K": [-0.18, 0.02, 0.36, null]}, "conductivity_mass_in_electron_masses": {"300 K": [0.18, 0.19, 0.24, null], "600 K": [0.19, 0.2, 0.24, null], "900 K": [0.2, 0.21, 0.25, null]}, "seebeck_mass_in_electron_masses": {"300 K": [0.18, 0.18, 0.2, null], "600 K": [0.18, 0.18, 0.2, null], "900 K": [0.19, 0.19, 0.2, null]}, "highest_power_factor_over_relaxation_time_1e10_W_per_m_K2_s": {"300 K": 1.7, "600 K": 4.7, "900 K": 8.4}, "doping_at_that_power_factor_per_cm3": {"300 K": 7e+18, "600 K": 2e+19, "900 K": 4e+19}, "seebeck_coefficient_at_that_power_factor_microvolt_per_K": {"300 K": -133, "600 K": -136, "900 K": -136}, "gap_of_these_bands_eV": 2.92}, "structure": {"cell": {"a": 6.712, "b": 11.63, "c": 6.71, "beta": 109.46}, "sites": [["Zn", "4a", 0, 0.0828, 0], ["Zn", "4a", 0.0152, 0.2437, 0.5009], ["Zn", "4a", 0.0183, 0.4102, 0.0132], ["Se", "4a", 0.386, 0.0848, 0.1288], ["S", "4a", 0.3857, 0.2524, 0.6301], ["S", "4a", 0.3865, 0.417, 0.1297]], "relaxed_in": "r²SCAN", "starting_structure": "a calculated one from the Alexandria database"}, "ground_state": {"method": "r²SCAN", "program": "dft", "energy_above_hull_meV_per_atom": 6, "magnetic_order": "none"}, "notes_on_the_results": {"notes": ["The bands are r²SCAN's, corrected by a fit to HSE06's own levels at 40 k-points. Near the edges the fit misses a point that is left out of it by about 4 meV, on average.", "The bands have a gap of 2.92 eV, against a gap of 2.32 eV in r²SCAN with spin–orbit coupling.", "Within 0.3 eV of their bottom, the conduction bands have minima at Γ (one valley).", "A null Seebeck coefficient at one doping is where the Fermi level would lie over 0.5 eV beyond the gap, which wasn't calculated."], "on_the_method": {"known_error": "In our only tests with gaps over 1 eV in r²SCAN, on three oxides and TiCoSb, whose gaps reach 2.2 eV, it fell short of all 14 measured coefficients, typically by a third."}}, "run_times": {"this_property": ["r²SCAN+SOC single point with band energies, 6 runs (12 atoms, 36 k-points): from 19 s (bands at 10 k-points) to 58 s (bands at 82 k-points) on 16 vCPUs (AMD EPYC), summing to 4.3 min.", "Gaussian-process model of a hybrid's correction to the bands, 3 runs: 2 to 3 s each on 4 vCPUs (AMD EPYC), summing to 8 s.", "HSE06+SOC single point with band energies, 3 runs (12 atoms, 3×3×3 k-mesh, light settings): from 4.7 min to 5.1 min (both of those: bands at 9 k-points) on 16 vCPUs, summing to 15 min.", "BoltzTraP2, band interpolation and Boltzmann transport (12 atoms, 14 bands, 340 irreducible k-points): 8 s on 4 vCPUs (AMD EPYC).", "BoltzTraP2, band interpolation and search for valleys (12 atoms, 14 bands, 340 irreducible k-points): 4 s on 4 vCPUs (AMD EPYC).", "Together these used 5.1 vCPU-hours."]}}